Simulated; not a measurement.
{"formula": "V5Fe4Co", "space_group": "P4/mmm", "property": "orbital make-up of the electronic states", "method": {"name": "r²SCAN, with Löwdin's projections of the states", "program": "our DFT code", "known_error": "In our tests on 61 crystals, our DFT code and VASP agreed within 0.05 eV on a centre and 1 point on a share nine times in ten, but another choice of orbitals often changes a share by 10 to 60% of itself, and typically moves a centre by 0.1 eV, or by 0.3 for an early metal's d and 0.7 for a metal's p."}, "notes": ["Our DFT code projects the states on free atoms' orbitals, made orthogonal by Löwdin's method, and our own script averages over energy, so counts and shares are approximate.", "A shell's centre is the mean energy of the middle 80% of its filled states, over all its element's atoms, and its marks are the means around their 10% and 90% points. Its count includes its share of the bonds, so a formally empty shell has one too.", "Energies are from the Fermi level, and states are counted down to −12 eV, or −17 for V 3d. A shell may have gaps between its marks, so its centre is a mean and needn't be a level. Weight in a distant band can pull a mark far out, and the centre too.", "Densities of states are of both spins, and are converged to about 5%, except beside narrow peaks and in dips. Those at the Fermi level are averaged over about 0.1 eV, so beside a steep edge they take in its tail.", "The rest of the states lies in shells that aren't named, such as most elements' outer s, or in no orbital, as between the atoms. Most metals' empty p shells aren't projected on, so their neighbours' counts and shares take in part of that weight.", "The remaining notes are on the crystal's structure and ground state.", "r²SCAN puts the magnetic metals Cr, Fe and Co too low in energy beside many of their compounds, so one that has been made can seem unstable, most of all where that element is among its competing phases.", "r²SCAN can give a metal moments that are too large, or that the real one lacks, and can choose the wrong order."], "values": {"filled_shells": {"V 3d": {"electrons_per_atom": 3.9, "centre_eV": -2.33, "lower_mark_eV": -4.3, "upper_mark_eV": -0.5}, "Fe 3d": {"electrons_per_atom": 6.7, "centre_eV": -2.95, "lower_mark_eV": -4.4, "upper_mark_eV": -1.2}, "Co 3d": {"electrons_per_atom": 7.7, "centre_eV": -2.59, "lower_mark_eV": -4.3, "upper_mark_eV": -1.2}}, "states_at_the_fermi_level_per_eV_per_atom": 0.84, "mean_states_per_eV_per_atom_in_ranges_from_the_fermi_level": {"−1.5 to 0 eV": 0.81, "−0.3 to 0 eV": 0.65, "0 to 0.3 eV": 1.1, "0 to 1.5 eV": 1.35}, "shares_at_the_fermi_level_percent": {"V 3d": 65, "Fe 3d": 21, "Co 3d": 4, "the rest": 11}, "states_at_the_fermi_level_per_eV_per_atom_of_its_element": {"V 3d": 1.09, "Fe 3d": 0.43, "Co 3d": 0.33}}, "structure": {"cell": {"a": 2.929, "c": 14.474}, "sites": [["V", "1a", 0, 0, 0], ["V", "2g", 0, 0, 0.2021], ["V", "2g", 0, 0, 0.4021], ["Fe", "2h", 0.5, 0.5, 0.102], ["Fe", "2h", 0.5, 0.5, 0.3047], ["Co", "1d", 0.5, 0.5, 0.5]], "relaxed_in": "r²SCAN", "starting_structure": "a calculated one from the Alexandria database"}, "ground_state": {"method": "r²SCAN", "program": "our DFT code", "energy_above_hull_meV_per_atom": 78, "magnetic_order": "ferrimagnetic"}, "notes_on_the_results": {"notes": ["Within 1.5 eV of the Fermi level the density of states, per eV and atom and averaged over about 0.1 eV, is highest (2.15) at the upper end of that range. Within 1.5 eV of the Fermi level it is lowest (0.56) at −0.85 eV."]}, "run_times": {"this_property": ["Our DFT code, r²SCAN single point with density of states (10 atoms, 432 k-points, 2,420-point k-mesh for the density of states, spin-polarised): 51 s on 16 vCPUs (AMD EPYC)."]}}